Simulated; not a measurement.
{"formula": "RbGa3Cl8", "space_group": "C2/m", "property": "Bader charges", "method": {"name": "r²SCAN+rVV10, with Bader's analysis of the density", "program": "our DFT code", "known_error": "In our tests on over 100 crystals, our DFT code's and VASP's mean charges of an element differed by 0.01 e in the median, and by about 0.3 e at most, in perchlorates, where our DFT code's match a calculation with all the electrons."}, "notes": ["Sites are numbered by element in the order of the structure's list, and are given only where an element's atoms differ by 0.05 e or more.", "A Bader charge is not an oxidation state: in a salt it's usually smaller, and in an alloy it also counts how the atoms share the space.", "Our own script averages the atoms' charges, and gives any maximum of the density on a bond between two like atoms of a non-metal or metalloid to those atoms.", "The remaining notes are on the crystal's structure and ground state.", "The gap of a halide in r²SCAN+rVV10 is typically 25 to 35% too narrow, by our tests."], "caution": "The crystal's structure or ground state is in some doubt; see the notes after the results.", "values": {"mean_charges_e": {"Rb": 0.89, "Ga": 1.37, "Cl": -0.63}, "charges_of_unlike_sites_e": {"Ga1": 0.8, "Ga2": 1.66}, "mean_basin_volumes_Å3": {"Rb": 28.9, "Ga": 15.8, "Cl": 32.8}}, "structure": {"cell": {"a": 9.902, "b": 7.125, "c": 10.169, "beta": 93.58}, "sites": [["Rb", "2a", 0, 0, 0], ["Ga", "2c", 0, 0, 0.5], ["Ga", "4i", 0.4324, 0, 0.7371], ["Cl", "4i", 0.3082, 0, 0.5532], ["Cl", "4i", 0.3288, 0, 0.9205], ["Cl", "8j", 0.0624, 0.2509, 0.7392]], "relaxed_in": "r²SCAN+rVV10", "starting_structure": "a calculated one from the Alexandria database"}, "ground_state": {"method": "r²SCAN+rVV10", "program": "our DFT code", "energy_above_hull_meV_per_atom": 44, "magnetic_order": "none"}, "notes_on_the_results": {"notes": ["The basins leave out 5% of the cell, where the density is under 0.001 electrons per bohr³.", "The remaining notes are on the crystal's structure and ground state.", "The crystal's relaxation moved far from the starting structure."]}, "run_times": {"this_property": ["Our DFT code, r²SCAN+rVV10 single point with Bader charges (12 atoms, 108 k-points): 6 s on 16 vCPUs (AMD EPYC)."]}}